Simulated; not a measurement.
{"formula": "Y2Ti2O7", "space_group": "Fd-3m", "property": "the gap in a hybrid made for molecules, with unscreened exchange at long range", "method": {"name": "a long-range corrected hybrid, starting from the crystal as relaxed in r²SCAN", "program": "dft", "settings": {"hybrid": "LC-wPBE"}, "run_in": "LC-ωPBE", "as_run": ["The DFT code calculated the crystal as relaxed in r²SCAN, with no atom moved, in LC-ωPBE, which has no exact exchange at short range and 100% at long range, on PBE."], "in_general": "CAM-B3LYP (Yanai et al., 2004) and LC-ωPBE (Vydrov and Scuseria, 2006) lack a crystal's screening. Spin–orbit coupling and zero-point motion are left out. Allowing for those, in our tests CAM-B3LYP's gaps were 1 to 3 eV too wide in semiconductors and main-group oxides, and LC-ωPBE's 4 to 5, reaching 5 and 7 with partly filled d shells. CAM-B3LYP was within about 1 eV in alkali halides and alkaline-earth fluorides. The DFT code gives the levels and the moments. Our own scripts find the band edges, taking levels between the k-mesh's points from a like hybrid of shorter range."}, "notes": ["The DFT code calculated the crystal as relaxed in r²SCAN, with no atom moved, in LC-ωPBE, which has no exact exchange at short range and 100% at long range, on PBE."], "values": {"band_gap_by_LC-ωPBE_in_eV": 9.77}, "structure": {"origin_choice": 2, "cell": {"a": 10.095}, "sites": [["Y", "16c", 0, 0, 0], ["Ti", "16d", 0.5, 0.5, 0.5], ["O", "8a", 0.125, 0.125, 0.125], ["O", "48f", 0.4204, 0.125, 0.125]], "relaxed_in": "r²SCAN", "starting_structure": "a measured one from the Crystallography Open Database"}, "notes_on_the_results": {"notes": ["Band gap (LC-ωPBE): 9.77 eV, direct, at Γ. r²SCAN's own gap is 3.28 eV, from X to Γ, and its least direct gap is 3.30 eV."]}, "run_times": {"this_calculation": ["LC-ωPBE single point (22 atoms, 3×3×3 k-mesh): 58 s on 16 vCPUs (AMD EPYC).", "The DFT code, double-range-separated hybrid single point with band energies (22 atoms, 3×3×3 k-mesh, bands at 5 k-points): 2.3 min on 16 vCPUs (AMD EPYC).", "Together these used 53 vCPU-minutes."]}}